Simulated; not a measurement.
{"formula": "LiAlAs2O7", "space_group": "C2", "property": "band gap under pressure", "method": {"name": "r²SCAN, from cells of slightly less and more volume with the shape and atoms relaxed, at 0 K", "program": "dft", "known_error": "In our tests of r²SCAN on nine mostly stiff crystals without moments, the gap's dE/d ln V was on average 1.0 eV from the measured one and its dE/dP 7 meV per GPa, though a soft crystal's error per GPa can be many times that."}, "notes": ["The remaining notes are on the crystal's structure and ground state.", "The gap in r²SCAN is typically 20 to 30% too narrow, by our tests."], "values": {"gap_slope_with_pressure_meV_per_GPa": 47.6, "gap_slope_with_log_volume_eV": -5.69, "least_direct_gap_slope_with_log_volume_eV": -5.06, "hydrostatic_bulk_modulus_GPa": 120}, "structure": {"cell": {"a": 6.595, "b": 8.008, "c": 4.642, "beta": 104.28}, "sites": [["Li", "2a", 0, 0, 0], ["Al", "2a", 0, 0.3749, 0], ["As", "4c", 0.2142, 0.7175, 0.406], ["O", "2b", 0, 0.8115, 0.5], ["O", "4c", 0.1056, 0.1972, 0.2706], ["O", "4c", 0.1487, 0.5302, 0.2641], ["O", "4c", 0.2459, 0.3583, 0.8418]], "relaxed_in": "r²SCAN", "starting_structure": "a calculated one from the Materials Project"}, "ground_state": {"method": "r²SCAN", "program": "dft", "energy_above_hull_meV_per_atom": 0, "band_gap_eV": 4.32, "magnetic_order": "none"}, "notes_on_the_results": {"notes": ["With 2% less and more volume (steps of 0.02 in ln V), and the shape and atoms relaxed, the pressure changes by +2.48 and −2.31 GPa, which is a bulk modulus of 120 GPa. Each 1% of volume changes a by 0.39%, b by 0.41% and c by 0.22%, and the angles too.", "The r²SCAN gap changes by +113 meV when squeezed and by −115 meV when stretched, so dE/d ln V is −5.69 eV and dE/dP is 47.6 meV per GPa.", "The least direct gap changes by +98 meV when squeezed and by −105 meV when stretched, so its dE/d ln V is −5.06 eV and its dE/dP is 42.3 meV per GPa."]}, "run_times": {"this_property": ["r²SCAN relaxation in a fixed cell, 7 runs (11 atoms, 324 k-points): from 16 s (2 steps) to 41 s (5 steps) on 16 vCPUs, summing to 3.0 min.", "r²SCAN single point with band energies, 3 runs (11 atoms, 80 k-points, bands at 74 k-points): 15 to 16 s each on 4 vCPUs (AMD EPYC), summing to 47 s.", "Together these used 51 vCPU-minutes."]}}